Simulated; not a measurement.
{"formula": "TiPd9Te2", "space_group": "P4/mmm", "property": "orbital make-up of the electronic states", "method": {"name": "r²SCAN, with Löwdin's projections of the states", "program": "our DFT code", "known_error": "In our tests on 61 crystals, our DFT code and VASP agreed within 0.05 eV on a centre and 1 point on a share nine times in ten, but another choice of orbitals often changes a share by 10 to 60% of itself, and typically moves a centre by 0.1 eV, or by 0.3 for an early metal's d and 0.7 for a metal's p."}, "notes": ["Our DFT code projects the states on free atoms' orbitals, made orthogonal by Löwdin's method, and our own script averages over energy, so counts and shares are approximate.", "A shell's centre is the mean energy of the middle 80% of its filled states, over all its element's atoms, and its marks are the means around their 10% and 90% points. Its count includes its share of the bonds, so a formally empty shell has one too.", "Energies are from the Fermi level, and states are counted down to −12 eV, or −17 for Ti 3d, Te 5s and Te 5p. A shell may have gaps between its marks, so its centre is a mean and needn't be a level. Weight in a distant band can pull a mark far out, and the centre too.", "Densities of states are of both spins, and are converged to about 5%, except beside narrow peaks and in dips. Those at the Fermi level are averaged over about 0.1 eV, so beside a steep edge they take in its tail.", "The rest of the states lies in shells that aren't named, such as most elements' outer s, or in no orbital, as between the atoms. Most metals' empty p shells aren't projected on, so their neighbours' counts and shares take in part of that weight.", "These states are calculated without spin–orbit coupling, which would split Te 5p."], "structure": {"cell": {"a": 3.969, "c": 12.355}, "sites": [["Ti", "1a", 0, 0, 0], ["Pd", "1c", 0.5, 0.5, 0], ["Pd", "2e", 0, 0.5, 0.5], ["Pd", "2h", 0.5, 0.5, 0.3178], ["Pd", "4i", 0, 0.5, 0.15], ["Te", "2g", 0, 0, 0.3372]], "relaxed_in": "r²SCAN", "starting_structure": "a calculated one from the Alexandria database"}, "values": {"filled_shells": {"Ti 3d": {"electrons_per_atom": 2.6, "centre_eV": -2.66, "lower_mark_eV": -4.8, "upper_mark_eV": -0.6}, "Pd 4d": {"electrons_per_atom": 9.3, "centre_eV": -2.81, "lower_mark_eV": -4.8, "upper_mark_eV": -1.0}, "Te 5s": {"electrons_per_atom": 1.8, "centre_eV": -12.34, "lower_mark_eV": -13.4, "upper_mark_eV": -4.2}, "Te 5p": {"electrons_per_atom": 3.9, "centre_eV": -4.95, "lower_mark_eV": -6.7, "upper_mark_eV": -0.7}}, "states_at_the_fermi_level_per_eV_per_atom": 0.69, "mean_states_per_eV_per_atom_in_ranges_from_the_fermi_level": {"−1.5 to 0 eV": 0.96, "−0.3 to 0 eV": 0.83, "0 to 0.3 eV": 0.56, "0 to 1.5 eV": 0.6}, "shares_at_the_fermi_level_percent": {"Pd 4d": 55, "Te 5p": 22, "Ti 3d": 9, "Te 5s": 1, "the rest": 12}, "states_at_the_fermi_level_per_eV_per_atom_of_its_element": {"Ti 3d": 0.79, "Pd 4d": 0.51, "Te 5s": 0.052, "Te 5p": 0.93}}, "ground_state": {"method": "r²SCAN", "program": "our DFT code", "energy_above_hull_meV_per_atom": 84, "magnetic_order": "none"}, "notes_on_the_results": {"notes": ["Within 1.5 eV of the Fermi level the density of states, per eV and atom and averaged over about 0.1 eV, is highest (1.33) at the lower end of that range. Within 1.5 eV of the Fermi level it is lowest (0.35) at +0.85 eV."]}, "run_times": {"this_property": ["Our DFT code, r²SCAN single point with density of states (12 atoms, 243 k-points, 1,734-point k-mesh for the density of states): 31 s on 16 vCPUs (Intel Xeon)."]}}